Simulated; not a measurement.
{"formula": "BeTe", "space_group": "F-43m", "property": "the gap and the moments in HISS, a hybrid with two range separations", "method": {"name": "a middle-range hybrid, starting from the crystal as relaxed in r²SCAN", "program": "dft", "run_in": "HISS", "in_general": "HISS has exact exchange only at middle range (Lucero et al., 2012). Spin–orbit coupling and zero-point motion are left out. Allowing for those, in our tests it usually beat HSE06 in main-group semiconductors above 1.5 eV (tetrahedral ones mostly within 0.3), copper and silver halides, and wide-gap ionic crystals, though there it stays too narrow. Narrower gaps were too wide, and transition-metal oxides' by up to 3 eV. The DFT code gives the levels and the moments, and our own scripts find the band edges among them.", "caveats": ["Spin–orbit coupling, which is left out, may narrow this gap. In our tests on 257 tellurides, pooled over methods from PBE and r²SCAN to hybrids and G₀W₀, it took 0.2 eV off the gap in the median, and up to 0.6.", "The authors of HISS fitted its three parameters partly to the band gaps of a small set of solids, and this crystal may have been among them."]}, "notes": ["The DFT code calculated the crystal as relaxed in r²SCAN, with no atom moved, in HISS, which has exact exchange only at middle range, on PBE: at most 36%, where two electrons are 0.8 Å apart, and none where they meet or are far apart."], "structure": {"cell": {"a": 5.658}, "sites": [["Be", "4a", 0, 0, 0], ["Te", "4c", 0.25, 0.25, 0.25]], "relaxed_in": "r²SCAN", "starting_structure": "a calculated one from the Materials Project"}, "values": {"band_gap_by_HISS_in_eV": 2.96, "excess_of_the_least_direct_gap_over_the_band_gap_by_HISS_in_eV": 1.93}, "notes_on_the_results": {"notes": ["Band gap (HISS): 2.96 eV, indirect, from Γ to X. The least direct gap is 4.88 eV, at Γ. Spin–orbit coupling, which is left out, may narrow this gap. In our tests on 257 tellurides, pooled over methods from PBE and r²SCAN to hybrids and G₀W₀, it took 0.2 eV off the gap in the median, and up to 0.6. r²SCAN's own gap is 2.37 eV, and its least direct gap is 4.04 eV."]}, "run_times": {"this_calculation": ["HISS single point (2 atoms, 6×6×6 k-mesh): 3 s on 16 vCPUs (Intel Xeon)."]}}